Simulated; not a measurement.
{"title": "On fluorinated monoclinic HfO₂(-111), with 18.3 F per nm², one Hf atom takes 2 NMe₂ in exchange for the surface's halide", "sort": "ligand exchange", "process": "A model of a step in thermal atomic layer etching. Materials and reagents are varied systematically, so this pair needn't be a known or workable etch.", "surface": "fluorinated monoclinic HfO₂(-111), with 18.3 F per nm². The reacting atom is one of the top Hf atoms, chosen for its bonds to F. As prepared it has 5 F and 3 O as neighbours, of which 1 F is terminal. But the starting surface here is a rebuilt form that a search found, 1.19 eV below the prepared one in r²SCAN+rVV10, in which the Hf atom has already come out onto the surface, 6.3 Å from its site, and has 6 F as neighbours. An O and an F have also traded sites 8 Å from that atom, which gives 0.2 eV of that gain.", "notation": "Each energy is that of its equation's right side less the left, so it's negative where energy is released. What isn't in square brackets is a gas. NMe₂ is dimethylamide.", "series": [{"series": "On fluorides and fluorinated surfaces, a metal atom takes 2 NMe₂ in exchange for the surface's halide", "what_changes": "the surface", "here": "fluorinated monoclinic HfO₂(-111), with 18.3 F per nm²"}, {"series": "On surfaces of HfO₂ that end in a halide, a metal atom takes 2 NMe₂ in exchange for the surface's halide", "what_changes": "the face or the site", "here": "fluorinated monoclinic HfO₂(-111), with 18.3 F per nm²"}, {"series": "On fluorinated monoclinic HfO₂(-111), with 18.3 F per nm², one Hf atom takes 2 of an anionic ligand in exchange for the surface's halide", "what_changes": "the ligand", "here": "NMe₂"}, {"series": "On fluorinated monoclinic HfO₂(-111), with 18.3 F per nm², one Hf atom takes one NMe₂ after another", "what_changes": "their number", "here": 2}], "method": {"slab": "The slab was cut from the bulk crystal, with 3 trilayers, of which the lowest is held. Some of the top layer's O were each exchanged for two F, at places that were sought with the learned potential PET-MAD and ranked in r²SCAN+rVV10. That layer is an oxyfluoride, with about a quarter of the F below the surface. Its back has the same ending, which is held too. For this record DFT relaxed all but the 48 held atoms of the slab's 132 (Hf₃₆O₄₈F₄₈), in a periodic cell of 11.87 by 12.09 Å at 114° (1.31 nm²) that is 30 Å high.", "dft": "Plane-wave PAW DFT in our DFT code, with a cutoff of 570 eV (around which the plane waves fade out), the Γ point alone, Gaussian smearing of 0.02 eV and a dipole correction. Each gas is one molecule in a box, at the same cutoff. Structures were converged on r²SCAN+rVV10's own forces, to 0.03 eV/Å unless a doubt says otherwise, by our optimiser, in which a learned potential only chooses the next point. Each energy is then a single point with a search for lower electronic states, magnetic ones included. The values in HSE06-D3(BJ), rev-vdW-DF2, RPBE and ωB97M-V are such single points on r²SCAN+rVV10's structures, and not those methods' own minima or saddles. RPBE has no dispersion term, so can put a state that dispersion binds, as it does a large adsorbed molecule, far too high.", "search": "Each changed surface was searched with the potential PET-MAD-S 1.6, learned from r²SCAN without spin, with D3(BJ) added, in 480 to 816 relaxations from random starts, short hot dynamics, ligands placed anew and hops of anions. Only forms in which every ligand is whole and bonded to the reacting atom, and no other metal atom has moved by over 1.6 Å, were counted. Those counts include a deeper search, from new starts and with more moves of anions, for the starting surface, the surface with 1 NMe₂ on its Hf atom and 1 F fewer, the surface with 2 NMe₂ on its Hf atom and 2 F fewer and the surface without its Hf atom and 4 F. The prepared surface stays the start unless DFT puts another form over 0.1 eV lower. For the surface with 1 NMe₂ on its Hf atom and 1 F fewer, DFT also relaxed a form that was found from another start, or on the matching slab of Zr. For the surface with 2 NMe₂ on its Hf atom and 2 F fewer, DFT also relaxed a form that was found from another start, or on the matching slab of Zr. A further search began from a form of the state before that DFT had relaxed. More starts were then made from these states' forms and their relatives' (with other ligands, or more or fewer, on this slab or a like one), and most were first relaxed and ranked with a second learned potential. Such a start led DFT to the given form of [the starting surface], [the surface with 1 NMe₂ on its Hf atom and 1 F fewer], [the surface with 2 NMe₂ on its Hf atom and 2 F fewer] and [the surface without its Hf atom and 4 F]. This record's counts and times leave out that ranking, and the starts that weren't kept. Molecules' shapes and spins were searched with the learned potential OrbMol-v2. DFT relaxed the lowest one or few of each, and its own lowest is given. A lower form may exist."}, "known_errors": ["This sort missed our check against the temperatures at which chlorosilanes and TiCl₄ begin to etch fluoride powders, which tests only an order. Over 17 cases, the energy of an atom's whole removal from one flat face in r²SCAN+rVV10 put 28 of 38 like pairs (74%) in the measured order, where the mark was 75% and chance gives 50%. Those cases rest on seven slabs, and no other ligand or sort of surface was tested.", "A search with twice the effort and another seed led DFT to a form of one of the changed surfaces over 0.1 eV lower in 11 of 46 repeated cases (by up to 1.33 eV). Those repeats were made without any deeper search. On halides, slabs with 1.5 to 2.1 times the atoms changed 12 cases' energies by 0.076 eV on average (2.1% of their mean size), and by at most 0.22. VASP, on the same structures and where it found the same total moments, changed 26 cases' energies by 0.035 eV on average (1.3% of their mean size), and by at most 0.18. A finer k-mesh changed 24 cases' energies by 0.007 eV on average (0.2% of their mean size), and by at most 0.08.", "With two or more ligands on the atom, one search alone can miss a far lower form. ", "Molecules and crystals passed our check of the changes between like cases, against measured or tabulated enthalpies, which include the vibrations that these energies lack. r²SCAN+rVV10's mean errors, with their shares of the enthalpies' mean size, were 0.17 eV (5%) for 19 sublimations of halides, 0.10 eV (9%) for 13 gaseous dimers and adducts, 0.31 eV (33%) for 9 gas reactions that each exchange two to four F for Cl (half of it from InF₃ alone) and 0.33 eV (35%) for 4 reactions that form gaseous acetylacetonates. In the first two groups its values mostly lie above the enthalpies. On r²SCAN+rVV10's structures the four shares were 4, 8, 50 and 52% in HSE06-D3(BJ); 11, 10, 39 and 46% in rev-vdW-DF2; 43, 42, 41 and 53% in RPBE; 4, 5, 35 and 24% in ωB97M-V.", "Energies are electronic ones, extrapolated to no smearing, with no zero-point, thermal or entropy terms and no spin–orbit coupling. They hold for this slab and coverage, and the slab's size wasn't varied for this case.", "These are differences between minima. No barrier was calculated, nor any decomposition of the ligands, and each gas is the one written molecule, though some would condense or form larger ones."], "doubts": ["Some of these results are doubtful; see the notes after them."], "values": [{"quantity": "energy to take up the last ligand from its acid", "definition": "[the surface with 1 NMe₂ on its Hf atom and 1 F fewer] + HNMe₂ → [the surface with 2 NMe₂ on its Hf atom and 2 F fewer] + HF", "eV": {"r²SCAN+rVV10": 0.91, "HSE06-D3(BJ)": 0.7, "rev-vdW-DF2": 0.82, "ωB97M-V": 0.94}}, {"quantity": "energy for the atom to leave with its ligands", "definition": "[the surface with 2 NMe₂ on its Hf atom and 2 F fewer] → [the surface without its Hf atom and 4 F] + HfF₂(NMe₂)₂", "eV": {"r²SCAN+rVV10": 3.37, "HSE06-D3(BJ)": 3.16, "rev-vdW-DF2": 2.48, "ωB97M-V": 3.49}}, {"quantity": "energy for the atom to leave as its plain halide", "definition": "[the starting surface] → [the surface without its Hf atom and 4 F] + HfF₄", "eV": {"r²SCAN+rVV10": 2.78, "HSE06-D3(BJ)": 2.59, "rev-vdW-DF2": 2.19, "RPBE": 1.03, "ωB97M-V": 2.87}, "agreement": "The 4 methods with dispersion agree on the sign, and span 0.68 eV, or 24% of r²SCAN+rVV10's value. RPBE, without dispersion, has the same sign as r²SCAN+rVV10."}, {"quantity": "energy of the whole removal from this site", "definition": "[the starting surface] + 2 HNMe₂ → [the surface without its Hf atom and 4 F] + HfF₂(NMe₂)₂ + 2 HF", "eV": {"r²SCAN+rVV10": 5.03, "HSE06-D3(BJ)": 4.72, "rev-vdW-DF2": 4.35, "RPBE": 3.46, "ωB97M-V": 5.11}, "agreement": "The 4 methods with dispersion agree on the sign, and span 0.76 eV, or 15% of r²SCAN+rVV10's value. RPBE, without dispersion, has the same sign as r²SCAN+rVV10."}, {"quantity": "energy to take up the last ligand from another reagent", "definition": "[the surface with 1 NMe₂ on its Hf atom and 1 F fewer] + Ga(NMe₂)₃ → [the surface with 2 NMe₂ on its Hf atom and 2 F fewer] + GaF(NMe₂)₂", "eV": {"r²SCAN+rVV10": 0.18, "HSE06-D3(BJ)": 0.01, "rev-vdW-DF2": 0.13, "ωB97M-V": 0.24}}, {"quantity": "energy of the whole removal from this site by that reagent", "definition": "[the starting surface] + 2 Ga(NMe₂)₃ → [the surface without its Hf atom and 4 F] + HfF₂(NMe₂)₂ + 2 GaF(NMe₂)₂", "eV": {"r²SCAN+rVV10": 3.56, "HSE06-D3(BJ)": 3.36, "rev-vdW-DF2": 2.97, "RPBE": 1.64, "ωB97M-V": 3.72}, "agreement": "The 4 methods with dispersion agree on the sign, and span 0.75 eV, or 21% of r²SCAN+rVV10's value. RPBE, without dispersion, has the same sign as r²SCAN+rVV10."}], "notes": ["With 1 NMe₂, 1 of the surface's own O has changed site. That state's energy includes this, on which the methods can differ much.", "With 1 NMe₂, the Hf atom has moved 6.5 Å from its place in the rebuilt surface.", "With 2 NMe₂, 1 of the surface's own O has changed site. That state's energy includes this, on which the methods can differ much.", "With 2 NMe₂, the Hf atom has sunk back towards the slab, which undoes part of the rebuilding."], "states": {"about": "All of these are r²SCAN+rVV10's, unless a key names another method. An atom's number is its place in the cell, and a bonded neighbour is any atom within about 1.3 times the sum of the covalent radii. A slab's gap and edges are those of the whole thin slab at its k-points, surface states and underside included, so they aren't the material's own. Where a molecule has no bound empty level, its LUMO is a state of its box. The dipole is the whole cell's, and is positive where its positive end is on top. Numbers differ from state to state. Positions are those of the reacting atom, its ligands and their bonded neighbours, or of the atoms around a vacancy, with the vacuum along +z.", "each": [{"state": "the starting surface", "formula": "Hf₃₆O₄₈F₄₈", "other_starts_relaxed_by_dft_lie_higher_by_eV": [0.22, 0.35, 0.62, 0.67, 0.68, 0.76, 0.77, 0.9, 1.19], "bonded_neighbours_Å": {"Hf112": "F127 1.88, F131 1.89, F95 1.89, F125 2.19, F130 2.20, F128 2.22"}, "bonds_that_tie_it_to_the_surface_Å": {"Hf112": [2.19, 2.2, 2.22]}, "bader_charges_e": {"Hf112": 2.85}, "gap_eV": {"r²SCAN+rVV10": 5.09, "HSE06-D3(BJ)": 6.27}, "band_edges_from_the_vacuum_eV": {"r²SCAN+rVV10": {"highest_filled": -9.91, "lowest_empty": -4.83}, "HSE06-D3(BJ)": {"highest_filled": -10.78, "lowest_empty": -4.51}}, "dipole_e_Å": -0.24, "positions_Å": "F95 0.26 -3.77 18.75; Hf112 -0.50 -2.18 18.07; F125 -1.22 -0.74 16.59; F127 -1.98 -1.86 19.19; F128 0.85 -2.43 16.33; F130 -1.84 -3.41 16.84; F131 0.70 -0.86 18.68"}, {"state": "the surface with 1 NMe₂ on its Hf atom and 1 F fewer", "formula": "Hf₃₆C₂H₆NO₄₈F₄₇", "other_starts_relaxed_by_dft_lie_higher_by_eV": [0.21, 0.42, 0.46, 0.73, 0.83, 0.84, 1.48, 1.49, 1.56, 1.64], "bonded_neighbours_Å": {"Hf111": "F131 1.88, F126 1.98, F123 2.03, F121 2.15, N132 2.14, O108 2.33"}, "bonds_that_tie_it_to_the_surface_Å": {"Hf111": [1.98, 2.03, 2.15, 2.33]}, "ligands'_bonds_to_metal_atoms_Å": ["NMe₂: N132–Hf111 2.14, N132–Hf113 2.35"], "rise_from_its_starting_place_Å": -0.81, "bader_charges_e": {"Hf111": 2.77, "N132": -1.29, "sum over the ligands": -0.48}, "gap_eV": {"r²SCAN+rVV10": 4.15, "HSE06-D3(BJ)": 5.19}, "dipole_e_Å": 0.58}, {"state": "the surface with 2 NMe₂ on its Hf atom and 2 F fewer", "formula": "Hf₃₆C₄H₁₂N₂O₄₈F₄₆", "other_starts_relaxed_by_dft_lie_higher_by_eV": [0.3, 0.64, 0.68, 0.75, 0.78, 0.82, 0.85, 1.95, 1.97, 2.43, 2.44], "bonded_neighbours_Å": {"Hf111": "F129 1.90, F127 2.12, F118 2.15, F101 2.34, N131 1.98, N140 2.24"}, "bonds_that_tie_it_to_the_surface_Å": {"Hf111": [2.12, 2.15, 2.34]}, "ligands'_bonds_to_metal_atoms_Å": ["NMe₂: N131–Hf111 1.98", "NMe₂: N140–Hf104 2.28, N140–Hf111 2.24"], "rise_from_its_starting_place_Å": -1.19, "bader_charges_e": {"Hf111": 2.66, "N131": -1.25, "N140": -1.3, "sum over the ligands": -0.97}, "gap_eV": {"r²SCAN+rVV10": 2.9, "HSE06-D3(BJ)": 3.83}, "band_edges_from_the_vacuum_eV": {"r²SCAN+rVV10": {"highest_filled": -6.29, "lowest_empty": -3.39}, "HSE06-D3(BJ)": {"highest_filled": -6.93, "lowest_empty": -3.09}}, "dipole_e_Å": 0.76}, {"state": "HNMe₂", "formula": "C₂H₇N", "bonded_neighbours_Å": {"H1": "N2 1.01"}, "bader_charges_e": {"H1": 0.34, "N2": -1.03}}, {"state": "HF", "formula": "HF", "bonded_neighbours_Å": {"H1": "F2 0.92"}, "bader_charges_e": {"H1": 0.72, "F2": -0.72}}, {"state": "the surface without its Hf atom and 4 F", "formula": "Hf₃₅O₄₈F₄₄", "other_starts_relaxed_by_dft_lie_higher_by_eV": [0.29, 0.32, 0.35, 0.35, 0.69, 0.93, 1.0, 1.0, 1.02, 1.18], "bonded_neighbours_Å": {"F124": "Hf105 1.89", "F126": "Hf111 1.89", "F121": "Hf103 1.89", "Hf105": "F124 1.89, F100 2.22, O93 2.11, O110 2.14, O88 2.18, O86 2.21, O80 2.23", "F123": "Hf106 1.90", "Hf112": "F127 1.87, F116 2.10, F99 2.22, F113 2.43, O85 2.05, O110 2.12, O88 2.14", "Hf106": "F123 1.90, F119 2.18, O89 2.10, O108 2.12, O85 2.14, O91 2.23, O79 2.27"}, "gap_eV": {"r²SCAN+rVV10": 5.04, "HSE06-D3(BJ)": 6.23}, "dipole_e_Å": -0.01, "positions_Å": "Hf105 -3.50 9.35 14.50; Hf106 2.61 13.06 14.53; Hf112 -0.61 10.79 15.18; F121 -6.46 10.78 16.63; F123 2.82 12.85 16.41; F124 -3.72 9.42 16.38; F126 -7.11 7.24 16.94"}, {"state": "HfF₂(NMe₂)₂", "formula": "HfC₄H₁₂N₂F₂", "bonded_neighbours_Å": {"Hf1": "F2 1.91, F3 1.92, N4 2.00, N13 2.01"}, "bader_charges_e": {"Hf1": 2.56, "F2": -0.73, "F3": -0.73, "N4": -1.28, "N13": -1.28}, "homo_lumo_gap_eV": {"r²SCAN+rVV10": 4.89, "HSE06-D3(BJ)": 5.42}, "positions_Å": "Hf1 9.34 9.33 9.29; F2 8.39 10.34 10.62; F3 10.22 10.46 8.01; N4 8.12 8.03 8.38; C5 8.61 7.43 7.15; C6 6.78 7.60 8.72; H7 7.97 7.67 6.29; H8 8.66 6.34 7.23; H9 9.62 7.79 6.92; H10 6.06 7.84 7.93; H11 6.45 8.08 9.64; H12 6.74 6.51 8.88; N13 10.76 8.22 10.18; C14 11.80 9.01 10.81; C15 10.96 6.80 10.31; H16 11.62 10.08 10.68; H17 12.79 8.80 10.36; H18 11.87 8.81 11.88; H19 10.99 6.50 11.37; H20 11.92 6.49 9.86; H21 10.16 6.25 9.82"}, {"state": "HfF₄", "formula": "HfF₄", "bonded_neighbours_Å": {"Hf1": "F5 1.89, F2 1.89, F4 1.89, F3 1.89"}, "bader_charges_e": {"Hf1": 2.78, "F5": -0.69}}, {"state": "Ga(NMe₂)₃", "formula": "GaC₆H₁₈N₃", "bonded_neighbours_Å": {"Ga1": "N11 1.81, N20 1.81, N2 1.81"}, "bader_charges_e": {"Ga1": 1.65, "N20": -1.27}}, {"state": "GaF(NMe₂)₂", "formula": "GaC₄H₁₂N₂F", "bonded_neighbours_Å": {"Ga1": "F2 1.76, N3 1.79, N12 1.79"}, "bader_charges_e": {"Ga1": 1.75, "F2": -0.75, "N12": -1.28}}]}, "notes_on_the_results": {"doubts": ["In the surface with 1 NMe₂ on its Hf atom and 1 F fewer, 3 atoms that lay over 6 Å from the site have moved by over 0.9 Å, so its energy includes a wider rearrangement, and may depend on the cell.", "In the surface with 2 NMe₂ on its Hf atom and 2 F fewer, 3 atoms that lay over 6 Å from the site have moved by over 0.9 Å, so its energy includes a wider rearrangement, and may depend on the cell."]}, "run_times": ["r²SCAN+rVV10 relaxation in our DFT code, with the learned potential PET-MAD choosing the steps, 49 runs (127 to 148 atoms): 49 to 511 s each on 16 vCPUs (AMD EPYC, AMD EPYC 9755, Intel Xeon).", "r²SCAN+rVV10 single point in our DFT code, with a search for lower electronic states, 49 runs (127 to 148 atoms): 107 to 412 s each on 16 vCPUs (AMD EPYC, AMD EPYC 9755, Intel Xeon).", "search for low forms with the learned potential PET-MAD and D3(BJ), 12 runs (127 to 148 atoms): 1,066 to 7,821 s each on 16 vCPUs (AMD EPYC, Intel Xeon).", "search for low forms with the learned potential PET-MAD and D3(BJ), 2 runs (132 atoms): 2,645 to 3,143 s each on 32 vCPUs (AMD EPYC).", "rev-vdW-DF2 single point in our DFT code, with a search for lower electronic states, 5 runs (127 to 148 atoms): 71 to 180 s each on 16 vCPUs (AMD EPYC, AMD EPYC 9755).", "RPBE single point in our DFT code, with a search for lower electronic states, 5 runs (127 to 148 atoms): 51 to 174 s each on 16 vCPUs (AMD EPYC, AMD EPYC 9755).", "HSE06-D3(BJ) single point in our DFT code, with a search for lower electronic states, 5 runs (127 to 148 atoms): 23 to 28 s each on one H100.", "ωB97M-V single point in our DFT code, with a search for lower electronic states, 5 runs (127 to 148 atoms): 56 to 83 s each on one H100.", "search for a molecule's low forms with the learned potential OrbMol-v2, 6 runs (2 to 28 atoms): 16 to 105 s each on 8 vCPUs (AMD EPYC, Intel Xeon).", "r²SCAN+rVV10 relaxation of a molecule in our DFT code, with the learned potential OrbMol-v2 choosing the steps, 6 runs (2 to 28 atoms): 12 to 103 s each on 16 vCPUs (AMD EPYC).", "r²SCAN+rVV10 single point of a molecule in our DFT code, with a search for lower electronic states, 3 runs (2 to 10 atoms): 32 to 57 s each on 8 vCPUs (AMD EPYC).", "rev-vdW-DF2 single point of a molecule in our DFT code, with a search for lower electronic states, 3 runs (2 to 10 atoms): 18 to 26 s each on 8 vCPUs (AMD EPYC).", "RPBE single point of a molecule in our DFT code, with a search for lower electronic states, 3 runs (2 to 10 atoms): 9 to 13 s each on 8 vCPUs (AMD EPYC).", "HSE06-D3(BJ) single point of a molecule in our DFT code, with a search for lower electronic states, 2 runs (2 to 10 atoms): 19 to 29 s each on 8 vCPUs (AMD EPYC).", "ωB97M-V single point of a molecule in our DFT code, with a search for lower electronic states, 2 runs (2 to 10 atoms): 66 to 83 s each on 8 vCPUs (AMD EPYC).", "r²SCAN+rVV10 single point of a molecule in our DFT code, with a search for lower electronic states, 3 runs (20 to 28 atoms): 36 to 92 s each on 16 vCPUs (AMD EPYC).", "rev-vdW-DF2 single point of a molecule in our DFT code, with a search for lower electronic states, 3 runs (20 to 28 atoms): 24 to 84 s each on 16 vCPUs (AMD EPYC, Intel Xeon).", "RPBE single point of a molecule in our DFT code, with a search for lower electronic states, 3 runs (20 to 28 atoms): 15 to 26 s each on 16 vCPUs (AMD EPYC, Intel Xeon).", "HSE06-D3(BJ) single point of a molecule in our DFT code, with a search for lower electronic states, 4 runs (5 to 28 atoms): 11 to 22 s each on one H200.", "ωB97M-V single point of a molecule in our DFT code, with a search for lower electronic states, 3 runs (20 to 28 atoms): 17 to 38 s each on one H200.", "ωB97M-V single point of a molecule in our DFT code, with a search for lower electronic states (5 atoms): 17 s on one H100."]}